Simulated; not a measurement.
{"formula": "Mg2Sn", "space_group": "Fm-3m", "property": "the electronic and static permittivities, Born charges and optical vibrations at Γ", "method": {"name": "the dielectric response, starting from the crystal as relaxed in r²SCANh", "program": "our DFT code", "as_run": ["Our DFT code calculated the response to a field and the vibrations at Γ by perturbation theory in r²SCANh, for the relaxed crystal."], "in_general": "Perturbation theory gives the electronic permittivity and, except in most magnets, the Born charges. Where it can't take the ground state's functional, another stands in. Harmonic vibrations give the ions' part. Against measurements, r²SCAN's electronic permittivity was typically 5% off (HSE06's 2%), at worst 31% high or 66% low, and the top frequency 3%. Across 120 crystals, r²SCAN's static permittivity was typically 4% off below 20, and 21% above. Our DFT code gives the electrons' response and force constants. A repeat uses VASP. Our own scripts take slopes where runs give only forces or Berry phases, impose symmetry and sum rules, find the modes, and apply Gonze and Lee's formulas."}, "notes": ["Our DFT code calculated the response to a field and the vibrations at Γ by perturbation theory in r²SCANh, for the relaxed crystal."], "caution": "Some of these results are doubtful; see the notes after them.", "structure": {"cell": {"a": 6.746}, "sites": [["Mg", "8c", 0.25, 0.25, 0.25], ["Sn", "4a", 0, 0, 0]], "relaxed_in": "r²SCANh", "starting_structure": "a measured one from the Crystallography Open Database"}, "values": {"electronic_permittivity": null, "static_permittivity": null, "refractive_index": null, "birefringence": null, "lowest_optical_vibration_at_Γ_in_cm⁻¹": null, "highest_vibration_at_Γ_without_the_longitudinal_shift_in_cm⁻¹": null, "highest_vibration_at_Γ_with_the_longitudinal_shift_in_cm⁻¹": null}, "notes_on_the_results": {"notes": ["This tool's values are printed only as calculated, and are too unsure to count as results. The response to a field didn't converge with the k-points of our usual mesh, nor with those of a finer one.", "Electronic permittivity ε∞, with the ions held: 13.11. Well below the gap and above the vibrations, the mean gives a refractive index of 3.620.", "Born charges in e, as means over directions: Mg +1.87, Sn −3.74.", "Static permittivity, with the ions free and the cell held: 20.0. The ions' part comes from the vibration at 195 cm⁻¹, whose kinetic energy is 71% Mg and 29% Sn.", "Optical vibrations at Γ, without the longitudinal shift, in cm⁻¹: 195* (×3), 228 (×3). Those marked * are infrared-active. The lowest one's kinetic energy is 71% Mg and 29% Sn, and the highest one's 100% Mg. With the field that a long polar wave brings, the highest frequency in any direction is 241 cm⁻¹, and that vibration's kinetic energy is 71% Mg and 29% Sn."], "on_the_method": {"caveats": ["This tool's values are printed only as calculated, and are too unsure to count as results."]}}, "run_times": {"this_calculation": ["Our DFT code, r²SCANh DFPT Γ-point phonons with their ground state (3 atoms, 6×6×6 k-mesh): 42 s on 16 vCPUs (AMD EPYC).", "Our DFT code, r²SCANh single point (3 atoms, 4×4×4 k-mesh): 7 s on 16 vCPUs (AMD EPYC).", "Our DFT code, r²SCANh DFPT permittivity and Born charges with their ground state, 2 runs (3 atoms): 8 s (4×4×4 k-mesh) and 31 s (6×6×6 k-mesh) on 16 vCPUs (AMD EPYC).", "Our DFT code, r²SCAN DFPT permittivity and Born charges with their ground state, 2 runs (3 atoms, 6×6×6 k-mesh): 10 s and 53 s (10×10×10 non-uniform k-mesh for the field's response in a reduced basis) on 4 vCPUs.", "Together these used 28 vCPU-minutes."]}}